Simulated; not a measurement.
{"formula": "La2Pt4CuZn3", "space_group": "P-4m2", "property": "relaxed structure and formation energy", "method": {"name": "r²SCAN", "program": "our DFT code", "known_error": "On alloys and other crystals with few anions or none in our tests, it missed measured formation enthalpies by 0.05 eV per atom and volumes by 1.5% on average. Its competing phases and elements may have used any of our builds. Put on one zero, their energies agreed within 0.13 meV per atom in nine of ten, but about one magnetic run in fifty ended in another state."}, "notes": ["A learned potential took the relaxation's first steps, and DFT finished it. No distortion of lower symmetry was looked for, except any that an order of spins or orbitals brings, so the crystal may be unstable against one.", "The values with spin–orbit coupling rest on a further run, with no atom moved. All the others leave it out. In our tests on six compounds, our DFT code and VASP differed by 0.01 eV per atom on average in the coupling's effect on the formation energy.", "The hull is built from a list of measured and predicted phases of these elements, in the same method. Most of those were relaxed by a learned potential and then loosely by DFT, which in a few left the potential's cell as it was.", "In our tests the cohesive energies of 22 transition metals missed by 0.4 eV per atom on average, and a compound carries its elements' errors in proportion.", "The states at the Fermi level are averaged over about 0.1 eV.", "A label such as Pt1 counts that element's sites, in the structure's order.", "The formation energy is relative to double hcp La, fcc Pt, fcc Cu and hcp Zn.", "Our list of phases has no other structure of this formula, so none was compared."], "structure": {"cell": {"a": 4.184, "c": 10.798}, "sites": [["La", "2g", 0, 0.5, 0.251], ["Pt", "1a", 0, 0, 0], ["Pt", "1b", 0.5, 0.5, 0], ["Pt", "2g", 0, 0.5, 0.638], ["Cu", "1c", 0.5, 0.5, 0.5], ["Zn", "1d", 0, 0, 0.5], ["Zn", "2g", 0, 0.5, 0.8694]], "relaxed_in": "r²SCAN", "before_relaxation": {"source": "a calculated one from the Alexandria database", "space_group": "P-4m2", "cell": {"a": 4.199, "c": 10.999}, "sites": [["La", "2g", 0, 0.5, 0.2482], ["Pt", "1a", 0, 0, 0], ["Pt", "1b", 0.5, 0.5, 0], ["Pt", "2g", 0, 0.5, 0.6405], ["Cu", "1c", 0.5, 0.5, 0.5], ["Zn", "1d", 0, 0, 0.5], ["Zn", "2g", 0, 0.5, 0.8687]]}}, "values": {"formation_energy_eV_per_atom": -0.822, "energy_above_hull_meV_per_atom": 40, "cohesive_energy_eV_per_atom": 4.71, "band_gap_eV": 0.0, "states_at_fermi_level_per_eV_per_atom": 0.41, "unenhanced_sommerfeld_coefficient_mJ_per_K2_per_mol_of_atoms": 0.97, "density_g_per_cm3": 11.58, "volume_Å3_per_atom": 18.9, "magnetic_order": "none", "formation_energy_with_spin_orbit_eV_per_atom": -0.798, "band_gap_with_spin_orbit_eV": 0.0, "states_at_fermi_level_with_spin_orbit_per_eV_per_atom": 0.4, "dimensions_of_bonding": 3, "is_polar": false, "nearest_neighbours_Å": {"Pt–Zn": 2.5, "Pt–Cu": 2.57, "La–Pt": 3.19}, "neighbours": {"La": "8 Pt (4 at 3.19 and 4 at 3.42 Å), 6 Zn (4 at 3.23 and 2 at 3.41 Å) and 2 Cu at 3.41 Å", "Pt1 and Pt2": "4 Zn at 2.52 Å, 4 Pt at 2.96 Å and 4 La at 3.42 Å [distorted cuboctahedron]", "Pt3": "3 Zn (1 at 2.50 and 2 at 2.57 Å), 2 Cu at 2.57 Å and 4 La at 3.19 Å", "Cu": "4 Pt at 2.57 Å, 4 Zn at 2.96 Å and 4 La at 3.41 Å [distorted cuboctahedron]", "Zn1": "4 Pt at 2.57 Å, 4 Cu at 2.96 Å and 4 La at 3.41 Å [distorted cuboctahedron]", "Zn2": "5 Pt (1 at 2.50 and 4 at 2.52 Å) and 4 La at 3.23 Å"}, "lowest_mixture_of_other_formulas": [{"formula": "LaPt2Zn2", "space_group": "I4/mmm", "share_of_atoms": 0.417, "formation_energy_eV_per_atom": -0.898, "structure_is_from": "OQMD"}, {"formula": "LaPt2Cu3", "space_group": "Cmmm", "share_of_atoms": 0.2, "formation_energy_eV_per_atom": -0.632, "structure_is_by_analogy": true}, {"formula": "LaPt3Zn2", "space_group": "P6/mmm", "share_of_atoms": 0.2, "formation_energy_eV_per_atom": -0.927, "structure_is_by_analogy": true}, {"formula": "La3Pt4Zn4", "space_group": "Immm", "share_of_atoms": 0.183, "formation_energy_eV_per_atom": -0.963, "structure_is_from": "the Materials Project"}], "energy_above_that_mixture_meV_per_atom": 40}, "notes_on_the_results": {"notes": ["No lower state came from starting with parallel or opposed spins."]}, "run_times": {"relaxation_and_ground_state": ["The learned potential PET-MAD, first guess at the structure, which DFT may not use (10 atoms): 19 s on 4 vCPUs (Intel Xeon).", "Our DFT code, r²SCAN single point, 8 runs (10 atoms): from 14 s (196 k-points, light settings) to 34 s (196 k-points, spin-polarised, light settings) on 4 vCPUs (AMD EPYC), summing to 3.1 min.", "Our DFT code, r²SCAN single point, 4 runs (20 atoms, spin-polarised, light settings): from 20 s (98 k-points) to 30 s (108 k-points) on 16 vCPUs (AMD EPYC), summing to 98 s.", "Our DFT code, r²SCAN relaxation (10 atoms, 196 k-points, 4 steps): 30 s on 4 vCPUs (AMD EPYC).", "Our DFT code, r²SCAN single point with band energies (10 atoms, 256 k-points, bands at 115 k-points): 14 s on 16 vCPUs (AMD EPYC).", "Our DFT code, r²SCAN single point with density of states (10 atoms, 147 k-points, 1,176-point k-mesh for the density of states): 31 s on 4 vCPUs (AMD EPYC).", "Our DFT code, r²SCAN+SOC single point with density of states (10 atoms, 147 k-points, 1,176-point k-mesh for the density of states): 40 s on 16 vCPUs (AMD EPYC).", "Together these used 58 vCPU-minutes."]}}